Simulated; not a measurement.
{"formula": "Ge2Sb2Te5", "space_group": "Cm", "property": "shifts of the vibrations at Γ with pressure", "method": {"name": "harmonic modes at Γ, from force constants by displacements in r²SCAN+rVV10, in cells with 2% less and more volume, with the shape and atoms relaxed", "program": "The DFT code, with our own scripts for the modes and their slopes", "known_error": "In our only test on a metal, Sb, the slope was nearly twice the measured one, while in 14 insulators without moments, half of 62 measured slopes, all under 10 cm⁻¹ per GPa, were met within 0.4."}, "notes": ["A Grüneisen parameter is −d ln ν/d ln V, and a slope is that times the frequency over the bulk modulus, both at zero pressure and 0 K.", "A line whose frequency is imaginary or zero is given no shift.", "Under 50 cm⁻¹ neither a Grüneisen parameter nor a slope counts as a value, since a small error in the forces can change them much.", "In our tests, two codes' Grüneisen parameters differed by up to 0.15 for lines above 170 cm⁻¹, and mostly by up to 0.4 for those from 90 to 150, and none under 90 was compared. For a line near 90 cm⁻¹ that pressure softens fast, they were −5.9 and −4.4.", "The cell's angles change too, so the axes' changes needn't add up to the volume's.", "A negative frequency is an imaginary one.", "The k-points can move a metal's low modes far: in our tests a denser mesh raised one by half in one metal, and made a large imaginary one real in another.", "The values leave out spin–orbit coupling."], "caution": "Some of these results are doubtful; see the notes after them.", "values": {"highest_mode_slope_cm-1_per_GPa": null, "highest_mode_gruneisen_parameter": null, "least_gruneisen_parameter_of_modes_from_50_cm-1": null, "modes": [{"frequency_cm-1": -58, "symmetry": "A″", "allowed_in": "Raman and infrared", "gruneisen_parameter": null, "slope_cm-1_per_GPa": null, "kinetic_energy_and_motion": "Ge 50%, Te 35%; stretches Ge–Te"}, {"frequency_cm-1": -23, "symmetry": "A″", "allowed_in": "Raman and infrared", "gruneisen_parameter": null, "slope_cm-1_per_GPa": null, "kinetic_energy_and_motion": "Ge 64%, Te 29%; stretches Ge–Te"}, {"frequency_cm-1": 39, "symmetry": "A″", "allowed_in": "Raman and infrared", "gruneisen_parameter": null, "slope_cm-1_per_GPa": null, "kinetic_energy_and_motion": "Te 84%"}, {"frequency_cm-1": 46, "symmetry": "A′", "allowed_in": "Raman and infrared", "gruneisen_parameter": null, "slope_cm-1_per_GPa": null, "kinetic_energy_and_motion": "Sb 46%, Te 35%, Ge 19%; stretches Sb–Te"}, {"frequency_cm-1": 48, "symmetry": "A″", "allowed_in": "Raman and infrared", "gruneisen_parameter": null, "slope_cm-1_per_GPa": null, "kinetic_energy_and_motion": "Te 39%, Sb 33%, Ge 28%"}, {"frequency_cm-1": 58, "symmetry": "A″", "allowed_in": "Raman and infrared", "gruneisen_parameter": null, "slope_cm-1_per_GPa": null, "kinetic_energy_and_motion": "Sb 64%, Te 31%"}, {"frequency_cm-1": 60, "symmetry": "A′", "allowed_in": "Raman and infrared", "gruneisen_parameter": null, "slope_cm-1_per_GPa": null, "kinetic_energy_and_motion": "Sb 52%, Te 38%"}, {"frequency_cm-1": 64, "symmetry": "A′", "allowed_in": "Raman and infrared", "gruneisen_parameter": null, "slope_cm-1_per_GPa": null, "kinetic_energy_and_motion": "Te 55%, Sb 27%, Ge 18%"}, {"frequency_cm-1": 65, "symmetry": "A″", "allowed_in": "Raman and infrared", "gruneisen_parameter": null, "slope_cm-1_per_GPa": null, "kinetic_energy_and_motion": "Te 68%, Ge 28%"}, {"frequency_cm-1": 71, "symmetry": "A′", "allowed_in": "Raman and infrared", "gruneisen_parameter": null, "slope_cm-1_per_GPa": null, "kinetic_energy_and_motion": "Te 62%, Sb 32%"}, {"frequency_cm-1": 72, "symmetry": "A′", "allowed_in": "Raman and infrared", "gruneisen_parameter": null, "slope_cm-1_per_GPa": null, "kinetic_energy_and_motion": "Te 71%, Ge 20%"}, {"frequency_cm-1": 77, "symmetry": "A′", "allowed_in": "Raman and infrared", "gruneisen_parameter": null, "slope_cm-1_per_GPa": null, "kinetic_energy_and_motion": "Te 61%, Sb 20%, Ge 18%"}, {"frequency_cm-1": 80, "symmetry": "A″", "allowed_in": "Raman and infrared", "gruneisen_parameter": null, "slope_cm-1_per_GPa": null, "kinetic_energy_and_motion": "Te 86%; stretches Sb–Te"}, {"frequency_cm-1": 84, "symmetry": "A′", "allowed_in": "Raman and infrared", "gruneisen_parameter": null, "slope_cm-1_per_GPa": null, "kinetic_energy_and_motion": "Te 69%, Ge 23%"}, {"frequency_cm-1": 91, "symmetry": "A′", "allowed_in": "Raman and infrared", "gruneisen_parameter": null, "slope_cm-1_per_GPa": null, "kinetic_energy_and_motion": "Te 67%, Sb 21%; stretches Sb–Te"}, {"frequency_cm-1": 98, "symmetry": "A″", "allowed_in": "Raman and infrared", "gruneisen_parameter": null, "slope_cm-1_per_GPa": null, "kinetic_energy_and_motion": "Te 65%, Sb 31%; stretches Sb–Te"}, {"frequency_cm-1": 99, "symmetry": "A′", "allowed_in": "Raman and infrared", "gruneisen_parameter": null, "slope_cm-1_per_GPa": null, "kinetic_energy_and_motion": "Te 84%; stretches Sb–Te"}, {"frequency_cm-1": 105, "symmetry": "A′", "allowed_in": "Raman and infrared", "gruneisen_parameter": null, "slope_cm-1_per_GPa": null, "kinetic_energy_and_motion": "Te 86%; stretches Sb–Te"}, {"frequency_cm-1": 121, "symmetry": "A′", "allowed_in": "Raman and infrared", "gruneisen_parameter": null, "slope_cm-1_per_GPa": null, "kinetic_energy_and_motion": "Te 44%, Ge 32%, Sb 25%; stretches Ge–Te and Sb–Te"}, {"frequency_cm-1": 127, "symmetry": "A′", "allowed_in": "Raman and infrared", "gruneisen_parameter": null, "slope_cm-1_per_GPa": null, "kinetic_energy_and_motion": "Te 57%, Sb 35%; stretches Sb–Te"}, {"frequency_cm-1": 142, "symmetry": "A′", "allowed_in": "Raman and infrared", "gruneisen_parameter": null, "slope_cm-1_per_GPa": null, "kinetic_energy_and_motion": "Te 47%, Sb 29%, Ge 24%; stretches Sb–Te and Ge–Te"}, {"frequency_cm-1": 145, "symmetry": "A′", "allowed_in": "Raman and infrared", "gruneisen_parameter": null, "slope_cm-1_per_GPa": null, "kinetic_energy_and_motion": "Ge 52%, Te 36%; stretches Ge–Te"}, {"frequency_cm-1": 160, "symmetry": "A′", "allowed_in": "Raman and infrared", "gruneisen_parameter": null, "slope_cm-1_per_GPa": null, "kinetic_energy_and_motion": "Ge 55%, Te 32%; stretches Ge–Te"}, {"frequency_cm-1": 167, "symmetry": "A′", "allowed_in": "Raman and infrared", "gruneisen_parameter": null, "slope_cm-1_per_GPa": null, "kinetic_energy_and_motion": "Ge 57%, Te 32%; stretches Ge–Te"}], "bulk_modulus_GPa": 32, "percent_change_of_axes_for_1_percent_of_volume": {"a": 0.49, "b": 0.22, "c": 0.49}}, "measured": ["Measured on Ge2Sb2Te5 (Fm-3m): bulk modulus 41 GPa (X-ray diffraction under pressure).", "Measured on Ge2Sb2Te5 (metastable cubic, Fm-3m): bulk modulus 39 GPa (Birch-Murnaghan fit)."], "structure": {"cell": {"a": 13.703, "b": 6.035, "c": 9.691, "beta": 136.11}, "sites": [["Ge", "2a", 0, 0, 0], ["Ge", "2a", 0.208, 0, 0.8004], ["Sb", "2a", 0.3817, 0, 0.5731], ["Sb", "2a", 0.5973, 0, 0.4206], ["Te", "2a", 0.079, 0, 0.4054], ["Te", "2a", 0.2747, 0, 0.1896], ["Te", "2a", 0.4848, 0, 0.0058], ["Te", "2a", 0.6879, 0, 0.8102], ["Te", "2a", 0.891, 0, 0.6189]], "relaxed_in": "r²SCAN+rVV10", "starting_structure": "a calculated one from the Materials Project"}, "ground_state": {"method": "r²SCAN+rVV10", "program": "dft", "energy_above_hull_meV_per_atom": 58, "magnetic_order": "none"}, "notes_on_the_results": {"notes": ["If it's really a metal, free electrons largely hide the infrared lines.", "An imaginary frequency means that in r²SCAN+rVV10 the crystal would distort along that vibration. Moving the atoms along the vibration at 58i cm⁻¹ would lower the space group to P1.", "No shift counts as a value, since the structure is unstable as calculated.", "Its harmonic spectrum, by frozen waves, has a mode of 61i cm⁻¹ at Γ, so the crystal may distort at 0 K, and all of this is for the undistorted structure.", "The remaining notes are on the crystal's structure and ground state.", "Another structure of this formula, one from the Materials Project in space group P-3m1, whose strongest bonds, judged by their lengths, form layers, lies 35 meV per atom below the crystal.", "The ground state's bands, in r²SCAN+rVV10, touch or overlap only slightly, and that functional can close a real gap."]}, "run_times": {"this_property": ["r²SCAN+rVV10 relaxation in a fixed cell, 7 runs (9 atoms, 144 k-points): from 19 s (5 steps) to 54 s (6 steps) on 16 vCPUs, summing to 3.6 min.", "r²SCAN+rVV10 finite-difference Γ-point phonons with their ground state, 3 runs (9 atoms, 320 k-points): 16 to 33 min each on 16 vCPUs, summing to 68 min.", "Together these used 19 vCPU-hours."]}}